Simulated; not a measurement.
{"material": "amorphous Si₃N₄", "defect": "Hf in place of Si", "method": "These results are calculated by density functional theory, in the hybrid HSE06 unless a key names another functional. The film is modelled by 6 periodic cells, with no surface, which were chosen from 32 for a low energy, a wide gap and few dangling bonds. First learned NEP potentials quenched them from the melt at about 20 K/ps and a chosen density, with springs against gas molecules, and the learned PET-MAD-S 1.6 annealed those. r²SCAN then aged each by keeping whichever of over 100 local disturbances lowered it, and r²SCAN+rVV10 relaxed it to zero stress. Plain r²SCAN then relaxed its atoms once more. Each site is a random Si atom of a cell. The film only relaxes about the defect, and isn't melted or annealed with it, so an impurity that was there during growth may be bonded otherwise. Our plane-wave PAW DFT code relaxed each charge at fixed volume and spin, first in r²SCAN (500 eV) from distorted starts and from the neighbouring charges' structures, and then in HSE06 (450 eV) from the best of those, at Γ. Spin–orbit coupling and zero-point motion are left out. Charged cells have Kumagai and Oba's correction, and vertical levels that of Gake et al., both in our own code, with the film's dielectric constants from perturbation theory in r²SCAN, at Γ in one to three of its cells.", "known_error": "In our tests, mostly on vacancies, H and main-group guests in oxides and nitrides, a site's thermodynamic level in HSE06 moved by 0.05 eV in VASP at the same structures (root mean square), by 0.2 in a cell four times as large, and by 0.2 with 60% more starts, which moved a mean of six sites by 0.1. Most hardly moved, and a few by 1 eV or more. Those starts moved HSE06's vertical levels by 0.4 eV, and formation energies in both HSE06 and r²SCAN by 0.2, apart from two sites in Si₃N₄. Where we compared them, HSE06's gaps of such cells lay from about 1.5 eV under measured ones (SiO₂ and AlN) to about 1 over (Nb₂O₅), so whether a level near an edge is in a real film's gap isn't settled.", "check_against_measurements": "We found no measured level of an identified defect in an amorphous nitride. In HSE06, eleven vertical levels in amorphous oxides were 0.9 eV from measured absorption, photoemission and detrapping energies (root mean square), which misses our bar of 0.6, though an absorption also has the attraction that these leave out. The error in a change was 1.2 eV, against 2.1 for predicting none. HSE06's thermodynamic levels in two silicate glasses failed against redox potentials in melts: under 80% of pairs were in order, and changes were worse than predicting none. A melt compensates each charge and these cells don't, and the errors follow the defect's charge, by about 1 eV for each unit.", "definitions": "A level is the Fermi level at which two relaxed charges are equal in energy, whatever barrier lies between them. A vertical level keeps the atoms of its first charge, and has no attraction between electron and hole. Each method's edges are its own highest filled and lowest empty levels of the same cell with nothing added. They can be tail states, and they and the film's own traps can lie on the miscoordinated atoms that a fast quench leaves. U is the level at which a charge gains an electron less that at which it loses one. It is given only at sites where every carrier is on or beside the defect, and the spin on the Hf changes in both steps with no bond between anions made or broken, so its mean needn't be the difference of the mean levels. A carrier counts as spread if under about half of it lies in a sphere of 15 atoms' volume. So small a cell can't hold a shallow, hydrogen-like state. A state with no unpaired electron is spin-restricted. Each method has its own state of each charge, which is the lowest that it found, except that one with a spread carrier has to be 0.7 eV lower to count, and one with a carrier trapped elsewhere 0.5 eV. Charges that weren't tried can be lower, as the film itself can trap further carriers. A bond is any contact within 0.45 Å of the covalent radii's sum that no third atom bridges at over 80°. Formation energies have the Fermi level at the method's own valence edge, and exchange atoms with hcp Hf and Si. They leave out what the glass itself gained, where undoing the defect shows a gain. If the Hf held all the change, its formal valence would be the charge plus 4. An atom's spin or share is that in its Voronoi cell.", "charges_tried": ["+1", "0", "−1"], "site": "5 of 6", "place_angstrom": [5.9, 2.08, 3.99], "bonds_of_the_Si_that_was_there_in_r2scan": "N at 1.66, N at 1.71, N at 1.73, N at 1.74 Å", "the_host_cells_atoms_by_number_of_bonds_in_r2scan": {"N": {"3": 62, "4": 2}, "Si": {"4": 46, "5": 2}}, "structure_before_relaxing_made_from_the_r2scan_host": {"lattice_angstrom": [[10.525, -0.231, 0.111], [-0.231, 10.888, -0.115], [0.111, -0.115, 10.634]], "positions_angstrom": {"N1": [6.14, 2.13, 5.63], "N2": [4.15, 8.65, 9.41], "N3": [0.0, 9.87, 6.11], "N4": [9.1, 1.1, 1.69], "N5": [2.66, 4.14, 2.03], "N6": [0.7, 3.73, 5.88], "N7": [0.6, 5.98, 2.21], "N8": [2.1, 9.37, 7.78], "N9": [10.3, 8.04, 4.06], "N10": [5.44, 8.87, 4.57], "N11": [0.12, 5.37, 7.87], "N12": [2.52, 6.54, 8.42], "N13": [10.25, 6.74, 10.46], "N14": [2.95, 8.1, 3.12], "N15": [2.86, 10.4, 5.28], "N16": [4.92, 2.4, 8.09], "N17": [0.61, 7.28, 6.35], "N18": [9.26, -0.08, 9.71], "N19": [9.66, 2.34, 9.97], "N20": [4.09, 3.38, 10.2], "N21": [3.01, 10.22, 1.38], "N22": [3.93, 6.18, 0.25], "N23": [1.98, 7.76, 0.43], "N24": [7.97, 9.68, 3.12], "N25": [8.22, 8.2, 5.68], "N26": [0.35, 0.19, 3.72], "N27": [6.12, 10.61, 1.55], "N28": [1.26, 1.12, 6.49], "N29": [5.15, 4.62, 6.05], "N30": [10.47, 2.83, 3.38], "N31": [7.03, 5.16, 3.85], "N32": [1.1, 1.26, 0.99], "N33": [8.49, 5.02, 9.68], "N34": [3.44, 2.35, 5.84], "N35": [2.41, 1.85, 3.49], "N36": [1.78, 5.57, 4.56], "N37": [8.13, 8.81, 0.47], "N38": [6.83, 9.54, 8.66], "N39": [6.42, 5.4, 0.99], "N40": [5.69, 7.95, 1.97], "N41": [5.95, 7.3, 7.39], "N42": [8.55, 3.98, 1.61], "N43": [3.24, 7.78, 5.89], "N44": [8.38, 3.35, 5.62], "N45": [6.32, 7.19, 10.03], "N46": [8.67, 6.76, 2.26], "N47": [4.72, 10.14, 7.23], "N48": [7.15, 2.58, 10.06], "N49": [4.84, 0.74, 3.73], "N50": [4.03, 1.66, 1.36], "N51": [7.44, 1.88, 3.26], "N52": [3.21, 0.65, 9.47], "N53": [7.64, 5.71, 6.67], "N54": [7.04, 10.66, 5.75], "N55": [5.97, 4.81, 8.76], "N56": [2.23, 3.36, 8.13], "N57": [9.67, 5.49, 4.77], "N58": [7.55, 1.21, 7.78], "N59": [4.93, 3.42, 3.47], "N60": [4.44, 6.27, 3.86], "N61": [1.66, 4.91, 10.36], "N62": [8.75, 7.65, 8.43], "N63": [0.15, 9.09, 1.59], "N64": [9.34, 1.27, 5.51], "Si65": [6.0, 5.54, 7.22], "Si66": [1.6, 10.38, 6.49], "Si67": [8.34, 9.19, 9.41], "Si68": [9.95, 9.41, 3.14], "Si69": [3.11, 4.68, 0.42], "Si70": [2.07, 8.8, 1.75], "Si71": [3.39, 1.04, 4.69], "Si72": [2.76, 0.76, 0.57], "Si73": [5.68, 3.25, 9.38], "Si74": [6.94, 5.61, 9.91], "Si75": [6.44, 10.62, 7.35], "Si76": [1.4, 4.75, 3.05], "Si77": [4.68, 0.23, 2.08], "Si78": [8.56, 3.54, 10.53], "Si79": [7.62, 5.35, 2.2], "Si80": [7.73, 0.42, 2.46], "Si81": [8.31, 1.43, 9.26], "Si82": [0.03, 0.45, 5.46], "Si83": [3.52, 10.02, 8.53], "Si84": [10.05, 1.04, 0.24], "Si85": [0.92, 6.4, 0.55], "Si86": [4.72, 7.88, 3.34], "Si87": [3.43, 2.38, 8.95], "Si88": [5.4, 6.75, 0.8], "Si89": [7.67, 7.37, 7.05], "Si90": [4.92, 2.91, 6.47], "Si91": [7.75, 1.63, 6.09], "Si92": [7.14, 9.31, 4.81], "Si93": [3.21, 7.25, 9.87], "Si94": [9.61, 6.15, 8.97], "Si95": [9.91, 2.84, 5.18], "Si96": [3.59, 2.8, 2.58], "Si97": [9.41, 7.81, 1.01], "Si98": [4.15, 9.3, 5.74], "Si99": [8.1, 4.95, 5.23], "Si100": [0.47, 5.53, 5.91], "Si101": [5.34, 4.91, 4.3], "Si102": [8.87, 2.61, 2.54], "Si103": [2.08, 7.7, 7.17], "Si104": [0.91, 1.52, 2.78], "Si105": [9.96, 6.51, 3.39], "Si106": [2.89, 6.87, 4.43], "Si107": [6.92, 9.07, 1.65], "Si108": [1.61, 4.97, 8.63], "Si109": [10.02, 8.13, 5.72], "Si110": [5.72, 8.21, 8.82], "Si111": [1.89, 2.71, 6.55], "Hf112": [5.9, 2.08, 3.99]}}, "gap_in_hse06_ev": 4.1, "gap_in_r2scan_ev": 3.12, "levels": [{"charges": "+1/0", "above_valence_edge_in_hse06_ev": 0.27, "below_conduction_edge_in_hse06_ev": 3.83, "above_valence_edge_in_r2scan_ev": -0.25, "notes_on_hse06": ["Here the spin changes on the atoms beside the Hf, and hardly on the Hf itself."]}, {"charges": "0/−1", "above_valence_edge_in_hse06_ev": 3.36, "below_conduction_edge_in_hse06_ev": 0.74, "above_valence_edge_in_r2scan_ev": 3.08, "notes_on_hse06": ["Here a carrier lies mainly on the film's atoms beyond the defect's first neighbours at charge −1, in a trap that the film has anyway or that the defect made."]}], "vertical_levels": [{"from_charge": "+1", "to_charge": "0", "above_valence_edge_in_hse06_ev": 1.3, "below_conduction_edge_in_hse06_ev": 2.81}], "states_in_hse06": [{"charge": "+1", "unpaired_electrons": 1, "carriers": "on or beside the defect", "lowest_of_the_charges_tried_at_fermi_levels": "below 0.27 eV", "formation_energy_in_r2scan_ev": 1.68, "correction_included_in_hse06_ev": 0.46, "bonds_of_the_added_Hf": "N at 1.93, N at 1.96, N at 2.06, N at 2.11, N at 2.43, N at 2.65 Å", "atoms_with_most_spin": [{"atom": "N49", "spin": 0.71, "from_the_added_atom_angstrom": 2.6, "bonds": "Si at 1.74, Si at 1.78, Hf at 2.65 Å"}, {"atom": "N50", "spin": 0.12, "from_the_added_atom_angstrom": 3.8, "bonds": "Si at 1.73, Si at 1.74, Si at 1.78 Å"}], "unpaired_electrons_tried_in_either_method": [1], "starts": {"HSE06": 3, "r²SCAN": 9}, "largest_force_ev_per_angstrom": 0.033, "relaxed_positions_of_atoms_that_moved_over_0.15_angstrom": {"N1": [6.29, 2.12, 5.82], "N4": [9.18, 1.03, 1.58], "N26": [0.22, 0.29, 3.75], "N31": [6.88, 5.28, 3.81], "N44": [8.41, 3.58, 4.8], "N51": [7.85, 1.56, 3.42], "N54": [7.08, 10.47, 5.86], "N57": [9.7, 5.75, 4.82], "N58": [7.47, 1.02, 7.91], "N59": [4.75, 3.67, 3.47], "N60": [4.32, 6.44, 3.9], "N64": [9.3, 1.45, 5.78], "Si75": [6.39, 10.45, 7.46], "Si80": [7.86, 0.3, 2.39], "Si91": [7.67, 1.23, 6.23], "Si99": [8.12, 5.18, 5.09], "Si101": [5.14, 5.09, 4.32], "Si102": [9.02, 2.51, 2.54], "Si106": [2.78, 6.99, 4.43], "Hf112": [6.57, 2.87, 4.03]}}, {"charge": "0", "unpaired_electrons": 0, "lowest_of_the_charges_tried_at_fermi_levels": "above 0.27 eV and below 3.36 eV", "formation_energy_in_r2scan_ev": 1.43, "bonds_of_the_added_Hf": "N at 1.91, N at 1.97, N at 2.00, N at 2.01 Å", "other_minima": [{"uncorrected_energy_over_this_in_hse06_ev": 0.1, "unpaired_electrons": 0}], "unpaired_electrons_tried_in_either_method": [0], "starts": {"HSE06": 3, "r²SCAN": 9}, "largest_force_ev_per_angstrom": 0.043, "relaxed_positions_of_atoms_that_moved_over_0.15_angstrom": {"N4": [9.23, 1.09, 1.61], "N49": [4.7, 0.57, 3.75], "N51": [7.89, 1.79, 3.42], "N59": [4.73, 3.6, 3.43], "N64": [9.41, 1.31, 5.64], "Si80": [7.92, 0.4, 2.48], "Si102": [9.05, 2.61, 2.48], "Hf112": [5.99, 2.1, 3.85]}}, {"charge": "−1", "unpaired_electrons": 1, "carriers": "some trapped elsewhere in the film", "lowest_of_the_charges_tried_at_fermi_levels": "above 3.36 eV", "formation_energy_in_r2scan_ev": 4.51, "correction_included_in_hse06_ev": -0.01, "bonds_of_the_added_Hf": "N at 1.93, N at 1.96, N at 2.05, N at 2.17, N at 2.50, N at 2.50 Å", "atoms_with_most_spin": [{"atom": "Si76", "spin": 0.56, "from_the_added_atom_angstrom": 5.4, "bonds": "N at 1.75, N at 1.75, N at 1.80 Å"}, {"atom": "N30", "spin": 0.1, "from_the_added_atom_angstrom": 4.0, "bonds": "Si at 1.68, Si at 1.72, Si at 1.76 Å"}], "other_minima": [{"uncorrected_energy_over_this_in_hse06_ev": 0.51, "unpaired_electrons": 1, "carriers": "on or beside the defect"}], "unpaired_electrons_tried_in_either_method": [1], "starts": {"HSE06": 2, "r²SCAN": 10}, "largest_force_ev_per_angstrom": 0.024, "relaxed_positions_of_atoms_that_moved_over_0.15_angstrom": {"N1": [6.35, 2.22, 5.88], "N4": [9.06, 0.94, 1.53], "N14": [2.9, 8.26, 3.15], "N24": [7.96, 9.51, 3.1], "N30": [10.41, 2.51, 3.33], "N31": [6.86, 5.25, 3.81], "N36": [1.81, 5.78, 4.67], "N38": [6.83, 9.38, 8.71], "N42": [8.43, 3.78, 1.68], "N43": [3.24, 7.92, 5.95], "N44": [8.42, 3.53, 4.66], "N51": [7.74, 1.44, 3.43], "N53": [7.67, 5.56, 6.63], "N54": [7.07, 10.48, 5.85], "N57": [9.69, 5.73, 4.85], "N58": [7.48, 0.99, 7.91], "N59": [4.71, 3.67, 3.5], "N60": [4.33, 6.46, 3.94], "N64": [9.29, 1.45, 5.79], "Si75": [6.41, 10.43, 7.45], "Si76": [1.58, 4.84, 3.15], "Si80": [7.78, 0.21, 2.37], "Si91": [7.68, 1.24, 6.22], "Si95": [9.91, 2.86, 4.99], "Si99": [8.13, 5.11, 5.06], "Si101": [5.12, 5.07, 4.33], "Si102": [8.92, 2.38, 2.56], "Si106": [2.82, 7.09, 4.51], "Hf112": [6.49, 2.78, 4.01]}}]}